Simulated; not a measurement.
{"formula": "Zr2Pd2AlSb", "space_group": "I-42d", "property": "electronic permittivity and Born charges", "method": {"name": "HSE06 perturbation theory, with the ions held, on the structure from r²SCAN", "program": "dft", "known_error": "In our tests of HSE06 on 19 crystals without moments, the electronic permittivity was typically 2% from the measured one, and at worst 35% too low."}, "notes": ["The structure's stability wasn't tested in HSE06.", "The values leave out spin–orbit coupling.", "The remaining notes are on the crystal's structure and ground state.", "In an intermetallic compound, boride, carbide or silicide of a transition metal, the gap in r²SCAN can be too wide as well as too narrow."], "caution": "Some of these results are doubtful; see the notes after them.", "values": {"electronic_permittivity": null, "refractive_index": null, "principal_refractive_indices": null, "birefringence": null, "reflectance_below_the_gap": null, "electronic_polarisability_Å3_per_formula_unit": null, "electronic_permittivity_tensor": null, "born_charges_e": null}, "structure": {"cell": {"a": 6.278, "c": 12.566}, "sites": [["Zr", "8c", 0, 0, 0.2456], ["Pd", "8d", 0.2413, 0.25, 0.125], ["Al", "4a", 0, 0, 0], ["Sb", "4b", 0, 0, 0.5]], "relaxed_in": "r²SCAN", "starting_structure": "a calculated one from the Open Quantum Materials Database"}, "ground_state": {"method": "r²SCAN", "program": "dft", "energy_above_hull_meV_per_atom": 18, "magnetic_order": "none"}, "notes_on_the_results": {"notes": ["Those differ slightly, which adds to the error of any difference between the runs, and can by itself fail a check.", "The numbers that follow are only as calculated, and are too unsure to count as results. The response to a field didn't converge with the k-points of our usual mesh, and no finer one was run.", "Electronic permittivity ε∞, with the ions held: 16.92 in the plane of a and b and 16.96 along c, with a mean of 16.94. Well below the gap and above the vibrations, the mean gives a refractive index of 4.115, and the birefringence is 0.004, with the higher index for a field along c.", "Born charges in e, as means over directions: Zr +2.76 (principal values +2.27, +2.76 and +3.25), Pd −3.45 (principal values −3.95, −3.48 and −2.92), Al +1.01, Sb +0.36.", "Where the gap without exact exchange is narrow or closed, as it is here, HSE06's electronic permittivity can be far off."]}, "run_times": {"this_property": ["HSE06 single point (12 atoms, 32 k-points): 27 s on 16 vCPUs (Intel Xeon).", "HSE06 DFPT permittivity and Born charges with their ground state (12 atoms, 32 k-points): 18 min on 16 vCPUs (Intel Xeon).", "r²SCAN DFPT permittivity and Born charges with their ground state (12 atoms, 32 k-points): 5.3 min on 4 vCPUs (Intel Xeon).", "r²SCAN DFPT permittivity and Born charges with their ground state (12 atoms, 147 k-points, further k-points of its own for the field's response): 92 s on 16 vCPUs (AMD EPYC).", "Together these used 5.6 vCPU-hours."]}}